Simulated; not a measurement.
{"formula": "Ba3Ca2(PO4)3F", "space_group": "P6_3/m", "property": "orbital make-up of the electronic states", "method": {"name": "r²SCAN, with Löwdin's projections of the states", "program": "our DFT code", "known_error": "In our tests on 61 crystals, our DFT code and VASP agreed within 0.05 eV on a centre and 1 point on a share nine times in ten, but another choice of orbitals often changes a share by 10 to 60% of itself, and typically moves a centre by 0.1 eV, or by 0.3 for an early metal's d and 0.7 for a metal's p."}, "notes": ["Our DFT code projects the states on free atoms' orbitals, made orthogonal by Löwdin's method, and our own script averages over energy, so counts and shares are approximate.", "A shell's centre is the mean energy of the middle 80% of its filled states, over all its element's atoms, and its marks are the means around their 10% and 90% points. Its count includes its share of the bonds, so a formally empty shell has one too.", "What a shell has below the lowest energy that is counted, as in the 2s bands of N, O and F, is left out, so its count can be short.", "Energies are from the valence-band top, and states are counted down to −12 eV, or −17 for Ba 5p. A shell may have gaps between its marks, so its centre is a mean and needn't be a level. Weight in a distant band can pull a mark far out, and the centre too.", "The shares of the highest filled and the lowest empty state are means over any states that are degenerate with them. Those within 0.3 eV can differ, since a flatter band nearby can outweigh that state.", "The empty d shells of Ba and Ca are projected on for the shares, and not for the counts.", "The d shells of Ba and Ca are wide enough to take in part of the neighbours' states, so their weight in the filled states can be too high.", "These states are calculated without spin–orbit coupling, which would split Ba 5p.", "The remaining notes are on the crystal's structure and ground state.", "The gap in r²SCAN is typically 20 to 30% too narrow, by our tests."], "caution": "Some of these results are doubtful; see the notes after them.", "values": {"filled_shells": {"Ba 5p": {"electrons_per_atom": 5.9, "centre_eV": -9.83, "lower_mark_eV": -10.1, "upper_mark_eV": -7.5}, "P 3p": {"electrons_per_atom": 1.0, "centre_eV": -4.44, "lower_mark_eV": -5.2, "upper_mark_eV": -3.0}, "O 2p": {"electrons_per_atom": 5.2, "centre_eV": -2.2, "lower_mark_eV": -5.3, "upper_mark_eV": -0.3}, "F 2p": {"electrons_per_atom": 5.8, "centre_eV": -2.6, "lower_mark_eV": -3.6, "upper_mark_eV": -2.0}}, "shares_within_0.3_eV_of_the_valence_band_top_percent": {"O 2p": 96, "Ba 5d": 1, "Ca 3d": 1, "the rest": 2}, "shares_within_0.3_eV_of_the_conduction_band_bottom_percent": {"Ca 3d": 14, "O 2p": 2, "Ba 5d": 1, "the rest": 82}, "shares_of_the_highest_filled_state_percent": {"O 2p": 96, "Ba 5d": 1, "the rest": 2}, "shares_of_the_lowest_empty_state_percent": {"Ca 3d": 11, "O 2p": 1, "the rest": 88}}, "structure": {"cell": {"a": 9.851, "c": 7.427}, "sites": [["Ba", "6h", 0.0263, 0.2655, 0.25], ["Ca", "4f", "1/3", "2/3", 0.5043], ["P", "6h", 0.4178, 0.3827, 0.25], ["O", "6h", 0.1399, 0.6247, 0.25], ["O", "6h", 0.5465, 0.1443, 0.25], ["O", "12i", 0.0732, 0.3514, 0.5825], ["F", "2a", 0, 0, 0.25]], "relaxed_in": "r²SCAN", "starting_structure": "a calculated one from the Open Quantum Materials Database"}, "ground_state": {"method": "r²SCAN", "program": "our DFT code", "energy_above_hull_meV_per_atom": 28, "magnetic_order": "none"}, "notes_on_the_results": {"notes": ["The highest energy at which Ba 5p holds most of the states is −9.42 eV, and the next band begins 2.20 eV above that.", "The rest of the states lies in shells that aren't named, such as most elements' outer s, or in no orbital, as between the atoms. At the conduction-band bottom it is so large that the named shells are a poor description. Most metals' empty p shells aren't projected on, so their neighbours' counts and shares take in part of that weight."]}, "run_times": {"this_property": ["Our DFT code, r²SCAN single point with density of states, 2 runs (42 atoms, 36 k-points, 392-point k-mesh for the density of states): 68 to 79 s each on 16 vCPUs (AMD EPYC).", "Of these, the runs added for the analysis of the shells (methods run: r²SCAN) used 18 vCPU-minutes.", "Of these, the runs added for the analysis of the band edges (methods run: r²SCAN) used 21 vCPU-minutes.", "A calculation may also rest on runs that weren't added for it."]}}